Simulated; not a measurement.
{"formula": "V8Ga2C3N3", "space_group": "P-3m1", "property": "Bader charges", "method": {"name": "r²SCAN, with Bader's analysis of the density", "program": "our DFT code", "known_error": "In our tests on over 100 crystals, our DFT code's and VASP's mean charges of an element differed by 0.01 e in the median, and by about 0.3 e at most, in perchlorates, where our DFT code's match a calculation with all the electrons."}, "notes": ["Sites are numbered by element in the order of the structure's list, and are given only where an element's atoms differ by 0.05 e or more.", "A Bader charge is not an oxidation state: in a salt it's usually smaller, and in an alloy it also counts how the atoms share the space.", "Our own script averages the atoms' charges, and gives any maximum of the density on a bond between two like atoms of a non-metal or metalloid to those atoms.", "Electrons between the atoms, as in an electride, count as an atom's unless the density has a maximum there.", "The remaining notes are on the crystal's structure and ground state.", "r²SCAN can give a metal moments that are too large, or that the real one lacks, and can choose the wrong order."], "caution": "The crystal's structure or ground state is in some doubt; see the notes after the results.", "values": {"mean_charges_e": {"V": 1.43, "Ga": -0.65, "C": -1.67, "N": -1.7}, "charges_of_unlike_sites_e": {"V1": 1.22, "V2": 1.24, "V3": 1.59, "V4": 1.66, "C1": -1.59, "C2": -1.71}, "mean_basin_volumes_Å3": {"V": 8.5, "Ga": 18.0, "C": 10.4, "N": 10.2}}, "structure": {"cell": {"a": 2.91, "c": 22.612}, "sites": [["V", "2c", 0, 0, 0.1549], ["V", "2c", 0, 0, 0.3423], ["V", "2d", "1/3", "2/3", 0.0545], ["V", "2d", "1/3", "2/3", 0.4461], ["Ga", "2d", "1/3", "2/3", 0.2487], ["C", "1a", 0, 0, 0], ["C", "2d", "1/3", "2/3", 0.8918], ["N", "1b", 0, 0, 0.5], ["N", "2d", "1/3", "2/3", 0.6087]], "relaxed_in": "r²SCAN", "starting_structure": "a calculated one from the Open Quantum Materials Database"}, "ground_state": {"method": "r²SCAN", "program": "our DFT code", "energy_above_hull_meV_per_atom": 59, "magnetic_order": "antiferromagnetic"}, "notes_on_the_results": {"notes": ["The remaining notes are on the crystal's structure and ground state.", "In its magnetic order, a distortion strains the crystal by up to 0.5% and shifts atoms by up to 0.09 Å, which is averaged out in the structure that is given."]}, "run_times": {"this_property": ["Our DFT code, r²SCAN single point with Bader charges (32 atoms, 576 k-points, spin-polarised): 4.6 min on 16 vCPUs (AMD EPYC)."]}}